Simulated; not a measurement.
{"formula": "La2AgAu3", "space_group": "Imm2", "property": "plasma frequency and Fermi velocity", "method": {"name": "r²SCAN", "program": "The DFT code and BoltzTraP2 26.3.1", "known_error": "In our tests on 28 metals, its plasma frequencies missed the measured ones by 13% in the median and were mostly too high, most of all in the magnets Fe and FeSn, at 1.7 and 2.6 times the measured."}, "notes": ["BoltzTraP2 interpolated the bands from 605 irreducible k-points. The sums over the Fermi surface are at 300 K, without spin–orbit coupling. The plasma frequency is Drude's, unscreened. All electrons are taken to have one mean free path λ, which isn't calculated. Correlations that make electrons heavier are left out."], "structure": {"cell": {"a": 4.119, "b": 4.114, "c": 17.981}, "sites": [["La", "2a", 0, 0, 0], ["La", "2b", 0, 0.5, 0.2437], ["Ag", "2a", 0, 0, 0.4161], ["Au", "2a", 0, 0, 0.568], ["Au", "2b", 0, 0.5, 0.6677], ["Au", "2b", 0, 0.5, 0.8206]], "relaxed_in": "r²SCAN", "starting_structure": "a calculated one from the Alexandria database"}, "values": {"plasma_frequency_eV": 3.56, "rms_fermi_velocity_1e5_m_per_s": 4.98, "resistivity_times_mean_free_path_1e-16_ohm_m2": 20.7, "lowest_plasma_frequency_eV": 3.17, "highest_plasma_frequency_eV": 3.82, "resistivity_times_mean_free_path_along_best_axis_1e-16_ohm_m2": 19.1, "resistivity_times_mean_free_path_along_worst_axis_1e-16_ohm_m2": 23.1}, "ground_state": {"method": "r²SCAN", "program": "dft", "energy_above_hull_meV_per_atom": 51, "magnetic_order": "none"}, "notes_on_the_results": {"notes": ["The plasma frequency is 3.82 eV along a, 3.66 along b and 3.17 along c, with a root mean square of 3.56. On their own k-mesh, these sums have 0.50 states per eV and atom at the Fermi level.", "The resistivity times λ is 19.1 × 10⁻¹⁶ Ω m² along a, 20.3 along b and 23.1 along c, with a harmonic mean of 20.7.", "The remaining notes are on the crystal's structure and ground state.", "Another structure of this formula, one from OQMD in space group Fmmm, lies 43 meV per atom below the crystal."]}, "run_times": {"this_property": ["r²SCAN single point with band energies (6 atoms, 320 k-points, bands at 98 k-points): 29 s on 4 vCPUs (Intel Xeon).", "r²SCAN single point with band energies, 4 runs (6 atoms, 320 k-points): from 15 s (bands at 282 k-points) to 46 s (bands at 320 k-points) on 16 vCPUs (Intel Xeon), summing to 1.8 min.", "BoltzTraP2, band interpolation and Boltzmann transport, 3 runs (6 atoms, 6 bands): from 5 s (98 irreducible k-points) to 7 s (605 irreducible k-points) on 4 vCPUs (AMD EPYC), summing to 17 s.", "Together these used 32 vCPU-minutes."]}}